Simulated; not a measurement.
{"formula": "Y2Ag2Zn15", "space_group": "R-3m", "property": "orbital make-up of the electronic states", "method": {"name": "r²SCAN, with Löwdin's projections of the states", "program": "our DFT code", "known_error": "In our tests on 61 crystals, our DFT code and VASP agreed within 0.05 eV on a centre and 1 point on a share nine times in ten, but another choice of orbitals often changes a share by 10 to 60% of itself, and typically moves a centre by 0.1 eV, or by 0.3 for an early metal's d and 0.7 for a metal's p."}, "notes": ["Our DFT code projects the states on free atoms' orbitals, made orthogonal by Löwdin's method, and our own script averages over energy, so counts and shares are approximate.", "A shell's centre is the mean energy of the middle 80% of its filled states, over all its element's atoms, and its marks are the means around their 10% and 90% points. Its count includes its share of the bonds, so a formally empty shell has one too.", "In our tests against measurement (in arXiv:1505.05245 and arXiv:2007.11150), r²SCAN put the d states of Zn and Cd 1.6 to 3.2 eV too high.", "Energies are from the Fermi level, and states are counted down to −12 eV, or −17 for Y 4d and Zn 3d. A shell may have gaps between its marks, so its centre is a mean and needn't be a level. Weight in a distant band can pull a mark far out, and the centre too.", "Densities of states are of both spins, and are converged to about 5%, except beside narrow peaks and in dips. Those at the Fermi level are averaged over about 0.1 eV, so beside a steep edge they take in its tail.", "The d shell of Y is wide enough to take in part of the neighbours' states, so its weight in the filled states and at the Fermi level can be too high."], "caution": "Some of these results are doubtful; see the notes after them.", "values": {"filled_shells": {"Y 4d": {"electrons_per_atom": 2.9, "centre_eV": -2.09, "lower_mark_eV": -6.6, "upper_mark_eV": -0.3}, "Ag 4d": {"electrons_per_atom": 9.8, "centre_eV": -5.31, "lower_mark_eV": -6.7, "upper_mark_eV": -4.3}, "Zn 3d": {"electrons_per_atom": 10.0, "centre_eV": -7.72, "lower_mark_eV": -8.4, "upper_mark_eV": -7.1}}, "states_at_the_fermi_level_per_eV_per_atom": 0.34, "mean_states_per_eV_per_atom_in_ranges_from_the_fermi_level": {"−1.5 to 0 eV": 0.34, "−0.3 to 0 eV": 0.33, "0 to 0.3 eV": 0.28, "0 to 1.5 eV": 0.22}, "shares_at_the_fermi_level_percent": {"Y 4d": 35, "Zn 3d": 2, "Ag 4d": 1, "the rest": 62}, "states_at_the_fermi_level_per_eV_per_atom_of_its_element": {"Y 4d": 1.13, "Ag 4d": 0.037, "Zn 3d": 0.008}}, "structure": {"cell": {"a": 8.941, "c": 13.021}, "sites": [["Y", "6c", 0, 0, 0.3419], ["Ag", "6c", 0, 0, 0.1067], ["Zn", "9d", 0.5, 0, 0.5], ["Zn", "18f", 0.2968, 0, 0], ["Zn", "18h", 0.1619, 0.8381, 0.4872]], "relaxed_in": "r²SCAN", "starting_structure": "a calculated one from the Alexandria database"}, "ground_state": {"method": "r²SCAN", "program": "our DFT code", "energy_above_hull_meV_per_atom": 0, "magnetic_order": "none"}, "notes_on_the_results": {"notes": ["Within 1.5 eV of the Fermi level the density of states, per eV and atom and averaged over about 0.1 eV, is highest (0.39) at −0.95 eV. Within 1.5 eV of the Fermi level it is lowest (0.18) at +1.10 eV.", "The rest of the states lies in shells that aren't named, such as most elements' outer s, or in no orbital, as between the atoms. At the Fermi level it is so large that the named shells are a poor description. Most metals' empty p shells aren't projected on, so their neighbours' counts and shares take in part of that weight."]}, "run_times": {"this_property": ["Our DFT code, r²SCAN single point with density of states (19 atoms, 6×6×6 k-mesh, 10×10×10 k-mesh for the density of states): 24 s on 16 vCPUs (AMD EPYC)."]}}